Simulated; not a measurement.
{"molecule": "RuOBr2", "what": "The cross section and rate for the ionisation of dibromooxoruthenium by electrons, with its polarisability, in the gas", "formula": "Br2ORu", "about": "Each species is calculated as one molecule in vacuum, in its lowest form found. Molecules are chosen to fill series, and some have never been made.", "series": ["The ions of MOBr2, in the gas", "The ions of Ru(O)X2, in the gas", "The ions of RuOₙBr2, in the gas", "The ions of RuOBrₙ, in the gas"], "method": {"structure": "The lowest form found of the neutral, a singlet, from starts that the learned potential OrbMol-v2 proposed. It was relaxed in ωB97X-D3(BJ), in PySCF.", "cross_section": "The binary-encounter-Bethe (BEB) model of Kim and Rudd (Phys. Rev. A 50, 3954), a formula with no fitted constant, on the binding and kinetic energies of Hartree–Fock orbitals from PySCF 2.15.1. Those are in def2-TZVP. The level with the largest share (74%) of the orbital that ωB97X-D3(BJ)'s ion lacks is moved to ωB97M-V's vertical ionisation energy, as is any that lies above that, and the others keep Hartree–Fock's energies, which are often too deep. The rates depend strongly on those levels, so they're rougher than the peak. It's the total over all the ions that a collision gives, but leaves out excitation followed by autoionisation. Orbitals of like energies are listed together. Atoms beyond Ne have that basis uncontracted, and SBKJC core potentials, after Huo and Kim (Chem. Phys. Lett. 319, 576). Ionisation from those cores is left out.", "on_G₀W₀'s_levels": "The same sum, on ωB97X-D3(BJ)'s orbitals in that basis, with their binding energies from PySCF's G₀W₀ (density-fitted, by analytic continuation), and with no level moved. Each estimates a band of the photoelectron spectrum, without spin–orbit coupling, though beyond about 20 eV a real band often breaks up into satellites. Levels that DFT puts deeper than 40 eV only keep DFT's energies, and are marked so. A level's make-up is Löwdin's, in the free atoms' orbitals. Each spin has levels of its own, which only roughly stand for the ion's multiplets.", "dipole_and_polarisability": "ωB97M-V without its VV10 term, in PySCF, with all electrons in x2c-TZVPPall and diffuse functions. The polarisability is the electronic part alone, from the dipole in small static fields."}, "checks_against_measurements": ["On 1 measured peak cross section of a transition metal's compound, BEB on Hartree–Fock's levels is off by 0.30 Å² (2.0%), but that is too few to judge. BEB on G₀W₀'s levels is off by 9.7%.", "The rates, and the cross sections away from the peak, aren't checked.", "On 23 measured first photoelectron bands of transition metals' compounds (mostly closed shells), G₀W₀ is off by a mean of 0.25 eV (2.6%) and at most 0.7 eV, which passes the limit of 5% that was set beforehand. Their deeper levels aren't checked.", "On 16 measured polarisabilities (of hydrides, halides, three metallocenes and OsO4), ωB97M-V is off by a mean of 0.31 Å³ (3.6%), which passes the limit of 6% that was set beforehand, as do its trends. It had no case like this one, so this counts as unchecked."], "doubts": ["Some of these results are doubtful; see the notes after them."], "vertical_ionisation_energy_eV": {"ωB97M-V": 9.68, "PBE0-D3(BJ)": 9.4, "r²SCAN-D4": 9.08, "B2GP-PLYP-D3(BJ)": 9.48, "CCSD(T)": 9.37}, "Hartree–Fock_orbitals_[binding_eV,kinetic_eV,electrons]": [[11.0, 28.2, 2, "moved to the ionisation energy"], [11.5, 20.0, 2], [11.7, 30.5, 2], [12.3, 20.0, 2], [12.8, 28.2, 2], [13.1, 31.3, 2], [15.0, 51.3, 2], [15.6, 61.9, 2], [17.8, 65.5, 2], [17.9, 55.2, 2], [18.9, 65.0, 2], [28.2, 14.5, 4], [36.3, 85.2, 2], [64.4, 60.7, 4], [66.1, 59.3, 2], [92.4, 37.4, 2], [562.7, 794.7, 2]], "BEB_cross_section_Å²": {"10 eV": 0.0476, "12 eV": 0.444, "15 eV": 2.09, "20 eV": 5.02, "30 eV": 8.95, "50 eV": 12.1, "70 eV": 12.7, "100 eV": 12.3, "200 eV": 9.82, "500 eV": 5.81, "1000 eV": 3.54}, "its_peak": {"eV": 73, "Å²": 12.7}, "BEB_rate_coefficient_for_Maxwellian_electrons_m³_per_s": {"kT = 2 eV": {"value": 3.2e-16, "with_the_methods'_highest_and_lowest_ionisation_energies": [3.2e-16, 3.9e-16]}, "kT = 3 eV": {"value": 2.7e-15, "with_the_methods'_highest_and_lowest_ionisation_energies": [2.7e-15, 3.1e-15]}, "kT = 5 eV": {"value": 1.8e-14, "with_the_methods'_highest_and_lowest_ionisation_energies": [1.8e-14, 1.9e-14]}, "kT = 10 eV": {"value": 9.1e-14, "with_the_methods'_highest_and_lowest_ionisation_energies": [9.1e-14, 9.4e-14]}}, "on_G₀W₀'s_levels": {"G₀W₀_levels_[binding_eV,kinetic_eV,electrons,make-up]": [[9.6, 40.8, 2, "68% Br 4p, 32% Ru 4d"], [10.0, 48.9, 2, "48% Ru 4d, 36% Br 4p"], [10.9, 20.3, 2, "96% Br 4p"], [11.5, 21.0, 2, "89% Br 4p"], [11.7, 22.9, 2, "86% Br 4p"], [12.3, 34.4, 2, "67% Br 4p, 24% O 2p"], [12.3, 47.3, 2, "67% Ru 4d, 32% Br 4p"], [13.1, 37.3, 2, "55% Br 4p, 38% Ru 4d"], [15.8, 58.7, 4, "57% O 2p, 38% Ru 4d"], [16.3, 70.5, 2, "55% O 2p, 32% Ru 4d"], [24.2, 14.8, 4, "92% Br 4s"], [30.4, 87.2, 2, "82% O 2s"], [55.9, 60.7, 4, "100% Ru 4p", "DFT's"], [58.3, 59.6, 2, "95% Ru 4p", "DFT's"], [80.2, 37.6, 2, "97% Ru 4s", "DFT's"], [526.6, 793.8, 2, "100% O 1s", "DFT's"]], "BEB_cross_section_Å²": {"10 eV": 0.0512, "12 eV": 0.761, "15 eV": 3.01, "20 eV": 6.53, "30 eV": 11.0, "50 eV": 14.3, "70 eV": 14.9, "100 eV": 14.4, "200 eV": 11.3, "500 eV": 6.66, "1000 eV": 4.04}, "its_peak": {"eV": 70, "Å²": 14.9}, "BEB_rate_coefficient_for_Maxwellian_electrons_m³_per_s": {"kT = 2 eV": 4.6e-16, "kT = 3 eV": 3.7e-15, "kT = 5 eV": 2.3e-14, "kT = 10 eV": 1.1e-13}, "agreement": "Its first level, at 9.58 eV, is 1% below ωB97M-V's vertical ionisation energy without its spin–orbit shift. Its peak is 18% above that on Hartree–Fock's levels, and its rate at kT = 3 eV is 39% above theirs."}, "in_ωB97M-V": {"dipole_moment_D": 0.8, "mean_polarisability_Å³": 12.9}, "atoms_in_ωB97X-D3(BJ)_Å": "Ru 0.000 0.000 0.000; O 0.421 -1.502 0.298; Br -2.177 0.815 0.119; Br 1.473 1.695 -0.611", "notes_on_the_results": {"doubts": ["The methods disagree on the spin of RuOBr2: the triplet is lower in r²SCAN-D4, by up to 0.03 eV. The relaxed RuOBr2 is taken as the singlet in every method.", "In the reference determinant of CCSD(T), RuOBr2 is a mixture of spins (⟨S²⟩ is 0.43, against 0.00 for a pure singlet), which makes CCSD(T) less sure.", "In the reference determinant of B2GP-PLYP-D3(BJ), RuOBr2⁺ at the neutral's structure is a mixture of spins (⟨S²⟩ is 0.97, against 0.75 for a pure doublet), which makes B2GP-PLYP-D3(BJ) less sure."]}, "run_times": ["ωB97X-D3(BJ) relaxations of a neutral species, with its vibrations, and its single points in four functionals and with spin–orbit coupling, and its ions at that structure, its Hartree–Fock orbitals and its dipole in small fields, in PySCF (4 atoms): 2,626 s on 4 vCPUs (AMD EPYC).", "ωB97X-D3(BJ) single points of a neutral and its cation, with the neutral's Hartree–Fock orbitals and G0W0 levels, in PySCF (4 atoms): 206 s on 4 vCPUs (AMD EPYC)."]}